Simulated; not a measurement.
{"formula": "CoTe2", "space_group": "Pa-3", "property": "band gap", "method": {"name": "HSE06, without phonons or spin–orbit coupling", "program": "dft", "known_error": "In our tests HSE06 left no gap in two magnets that are measured to have one of about 1 eV or more."}, "notes": ["The calculation keeps the crystal's symmetry, so it could miss a gap that needs orbitals or charges to order, or atoms to pair.", "The remaining notes are on the crystal's structure and ground state.", "A real form can lie above another if it is made at high pressure or temperature. DFT can also misrank two forms, as r²SCAN puts rutile above anatase, and hcp Co above bcc.", "r²SCAN can give a metal moments that are too large, or that the real one lacks, and can choose the wrong order."], "structure": {"cell": {"a": 6.376}, "sites": [["Co", "4a", 0, 0, 0], ["Te", "8c", 0.3704, 0.3704, 0.3704]], "relaxed_in": "r²SCAN", "starting_structure": "a calculated one from the Materials Project"}, "values": {"band_gap_eV": 0.0}, "measured": ["Measured on CoTe2 (Pnnm): band gap 0 eV (a metal, no gap)."], "ground_state": {"method": "r²SCAN", "program": "dft", "energy_above_hull_meV_per_atom": 22, "band_gap_eV": 0.0, "band_gap_with_spin_orbit_eV": 0.0, "magnetic_order": "ferromagnetic"}, "notes_on_the_results": {"notes": ["The valence and conduction bands overlap, by at least 0.46 eV.", "It isn't counted as a half-metal in HSE06: the minority spin has a gap of 1.08 eV, but the Fermi level lies at or beyond its upper edge.", "The remaining notes are on the crystal's structure and ground state.", "The crystal lies 22 meV per atom above another structure of this formula, a measured one (COD 1011357) in space group Pnnm."]}, "run_times": {"this_property": ["HSE06 single point with band energies, 2 runs (12 atoms, 54 k-points, bands at 11 k-points, spin-polarised): 6.7 to 7.0 min each on 16 vCPUs (AMD EPYC).", "PBEsol+U single point, 2 runs (12 atoms, 3×3×3 k-mesh, spin-polarised): 8 to 9 s each on 4 vCPUs (AMD EPYC).", "PBEsol+U search for the lowest filling of the orbitals (12 atoms, 3×3×3 k-mesh, spin-polarised, light settings): 15 s on 4 vCPUs (AMD EPYC).", "Together these used 3.7 vCPU-hours."]}}